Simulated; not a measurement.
{"formula": "KLaFe(CN)6", "space_group": "P-31c", "property": "large polarons", "method": {"name": "r²SCAN, by Fröhlich's model and Feynman's solution of it, from the band masses, the Born charges and the vibrations at Γ", "program": "dft", "known_error": "In our tests on six simple semiconductors and halides, the electrons' coupling lay within 20% of the value that follows from measurements in five (listed by Devreese, arXiv:cond-mat/0004497) and was half of it in CuCl (whose measured phonon we took from memory), and holes, edges of d or f bands and compounds of Pb, Bi or Po weren't tested."}, "notes": ["Masses are in electron masses, at the polar phonons' energy from each band edge, and α is the Fröhlich coupling. The model leaves out short-range forces, which can trap a carrier whatever its α.", "The remaining notes are on the crystal's structure and ground state.", "The gap in r²SCAN is typically 20 to 30% too narrow, by our tests."], "values": {"electron_frohlich_coupling": null, "electron_polaron_binding_meV": null, "electron_polaron_mass_m_e": null, "hole_frohlich_coupling": 9.17, "hole_polaron_binding_meV": null, "hole_polaron_mass_m_e": null, "mean_longitudinal_polar_phonon_meV": 35}, "structure": {"cell": {"a": 7.164, "c": 12.322}, "sites": [["K", "2c", "1/3", "2/3", 0.25], ["La", "2d", "2/3", "1/3", 0.25], ["Fe", "2b", 0, 0, 0], ["C", "12i", 0.0225, 0.2246, 0.5871], ["N", "12i", 0.038, 0.3666, 0.6411]], "relaxed_in": "r²SCAN", "starting_structure": "a measured one from the Crystallography Open Database"}, "ground_state": {"method": "r²SCAN", "program": "dft", "energy_above_hull_meV_per_atom": 131, "magnetic_order": "none"}, "notes_on_the_results": {"notes": ["ε∞ is 2.98 and ε₀ is 6.03, and 1/ε∞ − 1/ε₀, as a mean over directions, is 0.169. The longitudinal polar modes that screen most lie between 17 and 80 meV. One mean stands for them only roughly.", "Electrons, at Γ: by our interpolation, one of their bands is flat, or curves the other way, in some direction, so no mass is given, and the model isn't applied.", "Holes, at M: the conductivity mass is 5.6, and α uses ⟨√m⟩² = 6.5. Summed over the polar modes, α is 9.17, and with a mean phonon of 35 meV the length √(ħ/2mω) is 4.1 Å. The polaron is bound by 414 meV, and its mass is 830. With the band's anisotropy, the coupling adds to the polaron's mass, to first order, as α = 12.99 would in a round band. By direction and band, the masses run from about 2.2 to 52 or more, so one mass stands for them only roughly. The polaron's binding and mass count as no value, since so strongly coupled a carrier may well trap itself and hop, which a large polaron's model doesn't describe.", "Each band within 0.12 eV of an edge is calculated out to 0.4 Å⁻¹ from it, and interpolated smoothly between the calculated directions. The conductivity mass is from the carriers' mean squared speed in those bands, by Boltzmann's weights. Their kT is set to two fifths of the phonons' energy, so that a parabolic band's current would be carried at that energy.", "For the coupling and the range of masses, a band is taken as a parabola in each direction, which understates α and the polaron's mass where it flattens further out. Where it doesn't reach the phonons' energy, the parabola is fitted where it comes nearest to that, and is rough. In the coupling, a split-off band counts by its Boltzmann factor at 300 K, or is left out if it's over 0.04 eV away and flat in some direction. A polaron's mass is the conductivity mass times the factor that Feynman's whole solution gives for the ellipsoid that best fits its band."]}, "run_times": {"this_property": ["r²SCAN DFPT Γ-point phonons, permittivity and Born charges with their ground state (30 atoms, 32 k-points, further k-points of its own for the field's response): 1.7 min on 16 vCPUs (AMD EPYC).", "r²SCAN single point with band energies, 4 runs (30 atoms, 32 k-points): from 9 s (bands at 21 k-points) to 19 s (bands at 98 k-points) on 16 vCPUs, summing to 56 s.", "r²SCAN single point with band energies (30 atoms, 32 k-points, bands at 6 k-points): 16 s on 4 vCPUs (AMD EPYC).", "Together these used 43 vCPU-minutes."]}}